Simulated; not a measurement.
{"formula": "K2TlWBr8", "space_group": "P-1", "property": "relaxed structure and formation energy", "method": {"name": "r²SCAN+U+rVV10 (U = 3 eV on W)", "program": "dft", "known_error": "On oxides and halides with a U in our tests, it missed measured formation enthalpies by 0.03 eV per atom and volumes by 2% on average. Its competing phases and elements may have used any of our builds. Put on one zero, their energies agreed within 0.13 meV per atom in nine of ten, but about one magnetic run in fifty ended in another state."}, "notes": ["A learned potential took the relaxation's first steps, and DFT finished it. No distortion of lower symmetry was looked for, except any that an order of spins or orbitals brings, so the crystal may be unstable against one.", "The values with spin–orbit coupling rest on a further run, with no atom moved and the spins started along c. All the others leave it out.", "The hull is built from a list of measured and predicted phases of these elements, in the same method. Most of those were relaxed by a learned potential and then loosely by DFT, which in a few left the potential's cell as it was.", "The energies of the metals with a U, and of O₂, F₂ and Cl₂, each have a shift that is fitted to measured formation enthalpies.", "A label such as Br1 counts that element's sites, in the structure's order.", "The formation energy is relative to bcc K, hcp Tl, W's fitted energy and solid Br₂.", "Our list of phases has no other structure of this formula, so none was compared.", "The formation energy isn't corrected for spin–orbit coupling.", "The magnetic orders were compared without spin–orbit coupling, which is strong on W, and can change which is lowest.", "r²SCAN+U+rVV10 can choose the wrong magnetic order, or give one to a crystal that really has none."], "caution": "Some of these results are doubtful; see the notes after them.", "structure": {"cell": {"a": 6.363, "b": 7.81, "c": 8.844, "alpha": 91.82, "beta": 111.56, "gamma": 104.33}, "sites": [["K", "2i", 0.1434, 0.5432, 0.7806], ["Tl", "1a", 0, 0, 0], ["W", "1b", 0, 0, 0.5], ["Br", "2i", 0.2164, 0.877, 0.3521], ["Br", "2i", 0.2703, 0.3652, 0.1097], ["Br", "2i", 0.2969, 0.9718, 0.7854], ["Br", "2i", 0.2537, 0.3122, 0.5201]], "relaxed_in": "r²SCAN+U+rVV10 (U = 3 eV on W)", "before_relaxation": {"source": "a calculated one from the Alexandria database", "space_group": "P-1", "cell": {"a": 6.186, "b": 8.397, "c": 9.23, "alpha": 97.51, "beta": 99.19, "gamma": 98.16}, "sites": [["K", "2i", 0.2034, 0.516, 0.8055], ["Tl", "1a", 0, 0, 0], ["W", "1b", 0, 0, 0.5], ["Br", "2i", 0.179, 0.849, 0.3094], ["Br", "2i", 0.2545, 0.365, 0.1104], ["Br", "2i", 0.2565, 0.9137, 0.7067], ["Br", "2i", 0.2779, 0.249, 0.5086]]}}, "values": {"formation_energy_eV_per_atom": -1.047, "energy_above_hull_meV_per_atom": 78, "band_gap_eV": 0.32, "gap_is_direct": false, "least_direct_gap_eV": 0.85, "density_g_per_cm3": 4.68, "volume_Å3_per_atom": 32.69, "magnetic_order": "ferromagnetic", "kind_of_order_is_decided_in_this_method": true, "net_moment_μB_per_formula_unit": 1.0, "band_gap_with_spin_orbit_eV": 0.32, "dimensions_of_bonding": 3, "is_polar": false, "nearest_neighbours_Å": {"W–Br": 2.53, "Tl–Br": 2.86, "K–Br": 3.18}, "neighbours": {"K": "7 Br at 3.18 to 3.38 Å", "Tl": "6 Br (2 at 2.86, 2 at 3.17 and 2 at 3.20 Å)", "W": "6 Br (2 at 2.53, 2 at 2.54 and 2 at 2.59 Å) [WBr₆ octahedron]", "Br1 and Br3": "1 W at 2.54 to 2.59 Å, 1 Tl at 3.17 to 3.20 Å and 1 K at 3.24 to 3.38 Å", "Br2": "1 Tl at 2.86 Å and 3 K (1 at 3.18, 1 at 3.34 and 1 at 3.37 Å)", "Br4": "1 W at 2.53 Å and 2 K at 3.26 and 3.38 Å"}, "lowest_mixture_of_other_formulas": [{"formula": "K2WBr6", "space_group": "I4/m", "share_of_atoms": 0.562, "formation_energy_eV_per_atom": -1.257, "structure_is_from": "our own calculations"}, {"formula": "KTlBr4", "space_group": "Pnna", "share_of_atoms": 0.25, "formation_energy_eV_per_atom": -1.072, "structure_is_from": "the Materials Project"}, {"formula": "Tl2WBr6", "space_group": "I4/m", "share_of_atoms": 0.188, "formation_energy_eV_per_atom": -0.8, "structure_is_from": "our own calculations"}], "energy_above_that_mixture_meV_per_atom": 78}, "notes_on_the_results": {"notes": ["The crystal's relaxation moved far from the starting structure.", "Through its 6 Br, Tl shares edges with 2 W. Through its 6 Br, W shares edges with 2 Tl. That count leaves out K.", "Occupations of the d shells' natural orbitals, out of 1 for each spin, with U = 3 eV on W: W, majority 0.99, 0.94, 0.47, 0.41, 0.28 and minority 0.40, 0.37, 0.19, 0.15, 0.14.", "The electrons with a U may settle in several states, and this is the lowest that a search found in this cell.", "The band gap runs from the top of the valence bands at the zone-boundary point k = (0.5, 0, −0.5) in the minority spin to the bottom of the conduction bands at the zone-boundary point k = (−0.5, 0.5, 0.5) in the other. The least direct gap within one spin lies at a point near k = (−0.48, 0.34, 0.34). Here k is in the reciprocal axes of the conventional cell.", "Spin–orbit coupling changes the gap by at most a third, and on average narrows the direct gaps by under a third of the least one, so the bands are taken not to be inverted by it.", "The gap in r²SCAN+U+rVV10 may be too narrow, but a U on Mo or W can also open a gap in a crystal that is really a metal."]}, "run_times": {"relaxation_and_ground_state": ["The learned potential PET-MAD, first guess at the structure, which DFT may not use (12 atoms): 10 s on 4 vCPUs (AMD EPYC).", "r²SCAN+U+rVV10 single point, 30 runs: from 13 s (12 atoms, 24 k-points, spin-polarised) to 80 s (24 atoms, 60 k-points, spin-polarised) on 16 vCPUs (Intel Xeon), summing to 16 min.", "r²SCAN+U+rVV10 single point, 6 runs (12 atoms, 18 k-points, spin-polarised, light settings): 20 to 26 s each on 4 vCPUs (Intel Xeon), summing to 2.3 min.", "r²SCAN+U+rVV10 search for the lowest filling of the orbitals, 2 runs (12 atoms, spin-polarised, light settings): 78 s (8 k-points) and 12 min (6 k-points) on 4 vCPUs (Intel Xeon).", "r²SCAN+U+rVV10 relaxation, 2 runs (12 atoms, spin-polarised): 23 s (60 k-points, 2 steps) and 2.2 min (45 k-points, 14 steps) on 16 vCPUs (Intel Xeon).", "r²SCAN+U+rVV10 single point with band energies, 4 runs (12 atoms, spin-polarised): from 13 s (36 k-points, bands at 17 k-points) to 44 s (120 k-points, bands at 59 k-points) on 16 vCPUs (Intel Xeon), summing to 2.3 min.", "r²SCAN+U+rVV10+SOC single point with band energies, 2 runs (12 atoms, 36 k-points): 44 s (bands at 17 k-points) and 76 s (with a search for the band edges over many further k-points) on 16 vCPUs (Intel Xeon).", "Together these used 7.3 vCPU-hours."]}}